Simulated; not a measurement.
{"formula": "InBr", "space_group": "Cmcm", "property": "the electronic and static permittivities, Born charges and optical vibrations at Γ", "method": {"name": "the dielectric response, starting from the crystal as relaxed in r²SCAN+D4", "program": "our DFT code", "run_in": "r²SCAN+D4", "as_run": ["Our DFT code calculated the response to a field by perturbation theory in r²SCAN, and the vibrations at Γ from displacements in r²SCAN+D4, for the relaxed crystal."], "by_quantity": ["birefringence: r²SCAN, of the electrons alone, at long wavelengths; in size", "electronic permittivity: r²SCAN", "refractive index: r²SCAN, of the electrons alone, at long wavelengths"], "in_general": "Perturbation theory gives the electronic permittivity and, except in most magnets, the Born charges. Where it can't take the ground state's functional, another stands in. Harmonic vibrations give the ions' part. Against measurements, r²SCAN's electronic permittivity was typically 5% off (HSE06's 2%), at worst 31% high or 66% low, and the top frequency 3%. Across 120 crystals, r²SCAN's static permittivity was typically 4% off below 20, and 21% above. Our DFT code gives the electrons' response and force constants. A repeat uses VASP. Our own scripts take slopes where runs give only forces or Berry phases, impose symmetry and sum rules, find the modes, and apply Gonze and Lee's formulas."}, "notes": ["Our DFT code calculated the response to a field by perturbation theory in r²SCAN, and the vibrations at Γ from displacements in r²SCAN+D4, for the relaxed crystal."], "values": {"electronic_permittivity": "7.19 (in r²SCAN)", "static_permittivity": 49.9, "refractive_index": "2.681 (in r²SCAN)", "birefringence": "0.324 (in r²SCAN)", "lowest_optical_vibration_at_Γ_in_cm⁻¹": 21, "highest_vibration_at_Γ_without_the_longitudinal_shift_in_cm⁻¹": 100, "highest_vibration_at_Γ_with_the_longitudinal_shift_in_cm⁻¹": 140}, "structure": {"cell": {"a": 4.548, "b": 12.289, "c": 4.539}, "sites": [["In", "4c", 0, 0.1054, 0.25], ["Br", "4c", 0, 0.3481, 0.25]], "relaxed_in": "r²SCAN+D4", "starting_structure": "a measured one from the Crystallography Open Database"}, "notes_on_the_results": {"notes": ["Electronic permittivity ε∞, with the ions held: 6.26 along a, 7.32 along b and 7.98 along c, with a mean of 7.19. Well below the gap and above the vibrations, the mean gives a refractive index of 2.681, and the birefringence is 0.324. Light that passes straight through the layers has indices of 2.502 and 2.825, which differ by 0.324.", "Born charges in e, as means over directions: In +2.37, Br −2.37.", "Static permittivity, with the ions free and the cell held: 37.1 along a, 28.3 along b and 84.4 along c, with a mean of 49.9. For a field straight across the layers it is 28.3. Of the 42.7 that the ions add to the mean, 25.5 comes from the vibration at 35 cm⁻¹ (kinetic energy 59% Br and 41% In), 10.3 from that at 51 cm⁻¹ (59% Br and 41% In) and 7.00 from that at 71 cm⁻¹ (59% Br and 41% In). The polar vibrations' mean frequency, weighted by what each adds and taken over inverse squares, is 40 cm⁻¹.", "Optical vibrations at Γ, without the longitudinal shift, in cm⁻¹: 21, 35*, 49, 51*, 70, 71*, 72, 73, 100. Those marked * are infrared-active. The lowest one's kinetic energy is 99% In, and the highest one's 56% Br and 44% In. With the field that a long polar wave brings, the highest frequency in any direction is 140 cm⁻¹."]}, "run_times": {"this_calculation": ["Our DFT code, r²SCAN+D4 finite-difference Γ-point phonons with their ground state (4 atoms, 120 k-points): 29 s on 4 vCPUs (AMD EPYC).", "Our DFT code, r²SCAN DFPT permittivity and Born charges with their ground state (4 atoms, 120 k-points, 480-point k-mesh for the field's response in a reduced basis): 93 s on 4 vCPUs (AMD EPYC).", "Together these used 8.1 vCPU-minutes."]}}